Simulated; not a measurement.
{"series": "Na adatoms on metals' bcc (100) faces", "what_changes": "the substrate's metal", "about": "These values are gathered from the members' own records, and the series may have further members that aren't given here. A pair of members is compared in the methods that have both. The methods disagree on it if two put it in opposite orders, each by more than any stated margin, and it's otherwise too close to tell if one is within that margin. Signs are counted likewise. A percentage is null where the mean size is within the margin. Agreement between methods doesn't show that they're right.", "quantities": [{"quantity": "barrier for hopping, in the easiest direction, in eV", "methods_and_checks": ["Plane-wave PAW in the DFT code. Sites and paths were searched on a learned potential that was corrected to each member's first method, and were converged in every semilocal one, while any hybrid's values are single points. A barrier for hopping is the highest saddle on the lowest route that was found from the adatom's lowest site to a copy of it, less that site's energy. On flat faces, mostly of metals, r²SCAN+rVV10's barriers have a median error of 26% against 87 measurements, which misses our mark of 20%."], "members": [{"member": "Fe(100)", "RPBE": 0.07, "r²SCAN+rVV10": 0.071}, {"member": "Mo(100)", "note": "Its own record lists a doubt.", "PBEsol": 0.119, "r²SCAN+rVV10": 0.099, "RPBE": 0.111}, {"member": "Ta(100)", "r²SCAN+rVV10": 0.129, "PBEsol": 0.143, "RPBE": 0.134}, {"member": "W(100)", "note": "Its own record lists a doubt.", "r²SCAN+rVV10": 0.122, "PBEsol": 0.142, "RPBE": 0.136}], "agreement": {"margin": 0.02, "r²SCAN+rVV10 against RPBE": {"on_each_member's_sign": {"agree": 4, "disagree": 0}, "on_each_pair's_order": {"agree": 5, "disagree": 0, "too_close_to_tell": 1}, "mean_difference": -0.0075, "mean_absolute_difference_as_percent_of_the_mean_size": 7.1, "mean_absolute_difference_in_changes_between_members_as_percent_of_their_mean_size": 23.5}, "PBEsol against RPBE": {"on_each_member's_sign": {"agree": 3, "disagree": 0}, "on_each_pair's_order": {"agree": 2, "disagree": 0, "too_close_to_tell": 1}, "mean_difference": 0.00767, "mean_absolute_difference_as_percent_of_the_mean_size": 6.0, "mean_absolute_difference_in_changes_between_members_as_percent_of_their_mean_size": null}}}, {"quantity": "adsorption energy, in eV", "methods_and_checks": ["Plane-wave PAW in the DFT code. Sites and paths were searched on a learned potential that was corrected to each member's first method, and were converged in every semilocal one, while any hybrid's values are single points. An adsorption energy is from the clean slab and the free atom, and is negative where the atom binds. Against 26 measured adsorption energies of metal atoms, nearly all on metals, r²SCAN+rVV10's median error is 26% (0.53 eV; always guessing the measured median gives 15%), and it binds too strongly in 21. That misses our mark of 10%."], "members": [{"member": "Fe(100)", "RPBE": -1.425, "r²SCAN+rVV10": -1.621}, {"member": "Mo(100)", "note": "Its own record lists a doubt.", "PBEsol": -1.989, "r²SCAN+rVV10": -2.018, "RPBE": -1.675}, {"member": "Ta(100)", "r²SCAN+rVV10": -1.723, "PBEsol": -1.684, "RPBE": -1.436}, {"member": "W(100)", "note": "Its own record lists a doubt.", "r²SCAN+rVV10": -2.225, "PBEsol": -2.148, "RPBE": -1.85}], "agreement": {"margin": 0.02, "all methods": {"on_each_member's_sign": {"agree": 4, "disagree": 0}, "on_each_pair's_order": {"agree": 5, "disagree": 0, "too_close_to_tell": 1}}, "r²SCAN+rVV10 against RPBE": {"on_each_member's_sign": {"agree": 4, "disagree": 0}, "on_each_pair's_order": {"agree": 5, "disagree": 0, "too_close_to_tell": 1}, "mean_difference": -0.3, "mean_absolute_difference_as_percent_of_the_mean_size": 18.8, "mean_absolute_difference_in_changes_between_members_as_percent_of_their_mean_size": 39.2}, "PBEsol against RPBE": {"on_each_member's_sign": {"agree": 3, "disagree": 0}, "on_each_pair's_order": {"agree": 3, "disagree": 0}, "mean_difference": -0.287, "mean_absolute_difference_as_percent_of_the_mean_size": 17.3, "mean_absolute_difference_in_changes_between_members_as_percent_of_their_mean_size": 15.9}}}]}